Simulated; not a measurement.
{"formula": "Sc2ZrFe", "space_group": "Cmcm", "property": "Bader charges", "method": {"name": "r²SCAN, with Bader's analysis of the density", "program": "our DFT code", "known_error": "In our tests on over 100 crystals, our DFT code's and VASP's mean charges of an element differed by 0.01 e in the median, and by about 0.3 e at most, in perchlorates, where our DFT code's match a calculation with all the electrons."}, "notes": ["A Bader charge is not an oxidation state: in a salt it's usually smaller, and in an alloy it also counts how the atoms share the space.", "Our own script averages the atoms' charges, and gives any maximum of the density on a bond between two like atoms of a non-metal or metalloid to those atoms.", "Electrons between the atoms, as in an electride, count as an atom's unless the density has a maximum there.", "The remaining notes are on the crystal's structure and ground state.", "r²SCAN puts the magnetic metals Cr, Fe and Co too low in energy beside many of their compounds, so one that has been made can seem unstable, most of all where that element is among its competing phases.", "r²SCAN can give a metal moments that are too large, or that the real one lacks, and can choose the wrong order."], "values": {"mean_charges_e": {"Sc": 1.22, "Zr": -0.08, "Fe": -2.36}, "mean_basin_volumes_Å3": {"Sc": 13.8, "Zr": 26.9, "Fe": 27.6}}, "structure": {"cell": {"a": 3.442, "b": 11.131, "c": 8.571}, "sites": [["Sc", "8f", 0, 0.1391, 0.0634], ["Zr", "4c", 0, 0.4335, 0.25], ["Fe", "4c", 0, 0.761, 0.25]], "relaxed_in": "r²SCAN", "starting_structure": "a calculated one from the Alexandria database"}, "ground_state": {"method": "r²SCAN", "program": "our DFT code", "energy_above_hull_meV_per_atom": 96, "magnetic_order": "antiferromagnetic"}, "run_times": {"this_property": ["Our DFT code, r²SCAN single point with Bader charges (8 atoms, 576 k-points, spin-polarised): 65 s on 16 vCPUs (AMD EPYC)."]}}